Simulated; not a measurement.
{"formula": "Sc4Ru2PtIn", "space_group": "R-3m", "property": "optical response and colour of a metal", "method": {"name": "r²SCAN", "program": "dft", "known_error": "In our tests on 21 metals, its reflectance near 633 nm missed the measured one by 4 percentage points in the median, but by 19 to 28 in copper, TiN and AuAl₂, and in an earlier test by 38 in VN."}, "notes": ["The spectrum is that of independent particles, without local fields or spin–orbit coupling. The free electrons' damping isn't calculated, but taken as 0.1 eV. The transitions between bands are smeared by 0.1 eV, and their lifetimes, which would smooth peaks and dips, are left out.", "A reflectance is a flat surface's at normal incidence, and the colour is that of its mirror reflection in daylight. They and ε are means over polarisations. The film is free-standing and has that mean ε, and the sunlight is AM1.5G. The sphere is far smaller than the wavelength, and a value for a range is a mean over photon energy. The dip is the lowest clear local minimum from 390 to 750 nm, and its place is only rough.", "The lowest plasmon is taken as the first energy at which ε₁ rises through zero with an ε₂ under 2, or under 5 if that zero is sharp. The strongest peak of energy loss can lie far higher. Over 8 eV ε₁ often grazes zero, so the plasmon can be many eV wide, and another zero could have counted. Its energy hasn't been tested against measurement."], "values": {"unscreened_plasma_energy_of_free_electrons_eV": 3.65, "least_unscreened_plasma_energy_over_polarisations_eV": 3.43, "polarisation_of_plasmon_and_onset": "none, as they are those of the mean ε", "lowest_plasmon_eV": 12.88, "interband_onset_eV": null, "reflectance_percent": {"450 nm": 40, "550 nm": 43, "633 nm": 45, "650 nm": 47}, "permittivity_at_633_nm": {"ε1": -0.53, "ε2": 11}, "dip_in_reflectance": {"wavelength_nm": 460, "reflectance_percent": 39}, "interband_ε2": {"0.5 eV": 71, "0.75 eV": 81, "1 eV": 56, "1.25 eV": 27, "1.5 eV": 16, "2 eV": 11, "3 eV": 13, "5 eV": 10}, "plasmonic_quality_−ε1/ε2_at_633_nm": 0.05, "colour_CIELAB": {"L*": 71, "a*": 1, "b*": 3, "C*": 3}, "sunlight_absorbed_by_an_opaque_piece_percent": 42, "daylight_through_a_10_nm_film_percent": 36, "width_of_hyperbolic_range_eV": 0.0, "absorption_of_a_small_sphere_in_water_um2_per_um3": {"400 to 700 nm": 17, "700 to 1350 nm": 6.1}, "mean_interband_ε2_from_800_to_2500_nm": 51}, "structure": {"cell": {"a": 4.646, "c": 22.958}, "sites": [["Sc", "6c", 0, 0, 0.1196], ["Sc", "6c", 0, 0, 0.3713], ["Ru", "6c", 0, 0, 0.2494], ["Pt", "3a", 0, 0, 0], ["In", "3b", 0, 0, 0.5]], "relaxed_in": "r²SCAN", "starting_structure": "a calculated one from the Alexandria database"}, "ground_state": {"method": "r²SCAN", "program": "dft", "energy_above_hull_meV_per_atom": 81, "magnetic_order": "none"}, "notes_on_the_results": {"notes": ["The free electrons' plasma energy is 3.65 eV (3.8 across c and 3.4 along c). The mean ε₁ first rises through zero at 0.48 eV, but with an ε₂ of 82 that is too damped to count as a plasmon. The lowest zero that is sharp, or has little loss, is the plasmon at 12.88 eV.", "Up to 8 eV, the mean ε₂ of the transitions between bands has a local peak of 15 at 3.7 eV. It is already over 1 at 0.3 eV, the lowest energy that is looked at, so no onset is given. A clear window, in which it stays under 1 just above the plasmon, is looked for only where the plasmon lies under 5 eV.", "The absorption of a small sphere of it in water has no strong, clear peak between 0.5 and 5 eV, but rises to 54 μm² per μm³ by 5 eV. The sphere's plasmon needs ε₁ near −3.5 and a small ε₂.", "From 0.41 eV to 0.52 eV, ε₁ is negative for one polarisation and positive for another, and that is the widest of several such stretches. But to count as hyperbolic it has to be larger in size than ε₂ in both, and no such range is 0.05 eV wide. Within that stretch it comes nearest at 0.46 eV, where ε is −11 + 83i across c and 9.6 + 83i along c."]}, "run_times": {"this_property": ["r²SCAN single point with independent-particle optics (8 atoms, 500 k-points, 132 bands, k·p interpolation between the k-points): 78 s on 4 vCPUs (AMD EPYC)."]}}